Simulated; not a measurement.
{"formula": "KCeBr5", "space_group": "C2/c", "property": "band gap", "method": {"name": "HSE06, without phonons or spin–orbit coupling, but for the values that name the coupling", "program": "dft", "known_error": "In our three tests on gaps that end in an empty f level, HSE06 without spin–orbit coupling lay 0 to 1.1 eV above the measured optical gap."}, "notes": ["The change that spin–orbit coupling makes to the gap is from HSE06 made self-consistent with it.", "Coordinates of k are in the reciprocal axes of the conventional cell.", "The remaining notes are on the crystal's structure and ground state.", "r²SCAN leaves the 4f electron of trivalent Ce at the Fermi level, which can make an insulator a metal. A partly filled 4f shell has several states in r²SCAN, and a calculation can end in one that is up to 0.1 eV per atom above the lowest."], "caution": "The crystal's structure or ground state is in some doubt; see the notes after the results.", "structure": {"cell": {"a": 12.278, "b": 7.61, "c": 11.552, "beta": 114.37}, "sites": [["K", "4e", 0, 0.4965, 0.25], ["Ce", "4a", 0, 0, 0], ["Br", "4e", 0, 0.0484, 0.25], ["Br", "8f", 0.1152, 0.3176, 1.0315], ["Br", "8f", 0.2101, 0.1712, 0.6242]], "relaxed_in": "r²SCAN+rVV10", "starting_structure": "a calculated one from the Alexandria database"}, "values": {"band_gap_eV": 2.24, "gap_type": "direct", "valence_top_at": "zone-boundary point k = (0.5, 0.5, 0)", "conduction_bottom_at": "zone-boundary point k = (0.5, 0.5, 0)", "least_direct_gap_eV": 2.24, "band_gap_with_spin_orbit_eV": 2.09, "least_direct_gap_with_spin_orbit_eV": 2.09}, "ground_state": {"method": "r²SCAN+rVV10", "program": "dft", "energy_above_hull_meV_per_atom": 59, "band_gap_eV": 1.2, "magnetic_order": "none"}, "notes_on_the_results": {"notes": ["The remaining notes are on the crystal's structure and ground state.", "The crystal's relaxation moved far from the starting structure.", "Its Ce comes out tetravalent, with no moment, which is doubtful in a compound without N, O, F or Cl: in our tests Ce was trivalent in all 30 such compounds that had a gap and a measured structure, though most of their formulas ask for that. So the real crystal, if it exists, may have moments on Ce, and then a narrower gap or none, whatever the method's usual error."]}, "run_times": {"this_property": ["HSE06 single point with band energies (14 atoms, 45 k-points, bands at 5 k-points): 3.4 min on 32 vCPUs (Intel Xeon).", "HSE06 single point with band energies (14 atoms, 15 k-points, bands at 5 k-points): 2.8 min on 16 vCPUs (Intel Xeon).", "r²SCAN+SOC single point with band energies (14 atoms, 15 k-points, with a search for the band edges over many further k-points): 27 s on 16 vCPUs (Intel Xeon).", "HSE06+SOC single point with band energies (14 atoms, 15 k-points, bands at 1 k-point): 6.8 min on 32 vCPUs (Intel Xeon).", "r²SCAN single point, 2 runs (14 atoms): 27 s (24 k-points) and 33 s (75 k-points) on 4 vCPUs (Intel Xeon).", "r²SCAN single point with band energies (14 atoms, 24 k-points, bands at 61 k-points): 15 s on 16 vCPUs (Intel Xeon).", "r²SCAN single point with band energies (14 atoms, 24 k-points, bands at 19 k-points): 23 s on 4 vCPUs (Intel Xeon).", "Together these used 6.5 vCPU-hours."]}}